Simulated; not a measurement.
{"formula": "PbMoO4", "space_group": "I4_1/a", "property": "elastic stiffness", "method": {"name": "r²SCAN, from the stresses under strains of about 1% with the atoms relaxed, at 0 K", "program": "dft", "known_error": "In our tests of r²SCAN on semiconductors and insulators without moments, the bulk modulus was typically 6% from the measured one (167 crystals), and the shear modulus 4%, mostly too high (57)."}, "notes": ["The constants are the independent ones, in Voigt's notation, with x along a and y in the plane of a and b.", "The first three moduli are a polycrystal's, as Hill's means of Reuss's and Voigt's bounds, and they give the sound speeds and the Debye temperature. The hydrostatic bulk modulus is a single crystal's, in the limit of zero pressure. The minimum conductivity is Cahill's estimate of what vibrations alone would carry in the same solid fully disordered, at high temperature, and isn't the crystal's.", "An elastically stable crystal can still have unstable vibrations.", "The values leave out spin–orbit coupling.", "The remaining notes are on the crystal's structure and ground state.", "The gap in r²SCAN is typically 20 to 30% too narrow, by our tests.", "With spin–orbit coupling a gap in r²SCAN is usually too narrow, so it needn't be nearer the real one than the gap without."], "caution": "The crystal's structure or ground state is in some doubt; see the notes after the results.", "structure": {"origin_choice": 2, "cell": {"a": 5.455, "c": 12.065}, "sites": [["Pb", "4a", 0, 0.25, 0.125], ["Mo", "4b", 0, 0.25, 0.625], ["O", "16f", 0.1385, 0.0166, 0.7063]], "relaxed_in": "r²SCAN", "starting_structure": "a measured one from the Crystallography Open Database"}, "values": {"bulk_modulus_GPa": 75.6, "shear_modulus_GPa": 26.2, "young_modulus_GPa": 70.5, "poisson_ratio": 0.34, "elastically_stable": true, "elastic_constants_GPa": {"C11": 113, "C12": 71.0, "C13": 54.8, "C33": 99.0, "C44": 26.8, "C66": 39.5, "C16": -13.8}, "density_g_per_cm3": 6.79, "hydrostatic_bulk_modulus_GPa": 75.0, "bulk_modulus_bounds_GPa": [75.0, 76.2], "shear_modulus_bounds_GPa": [24.2, 28.2], "universal_anisotropy_index": 0.86, "bulk_over_shear_modulus": 2.89, "young_moduli_along_x_y_z_GPa": [51.3, 51.3, 66.4], "linear_compressibilities_along_x_y_z_per_TPa": [3.62, 3.62, 6.09], "longitudinal_sound_speed_km_per_s": 4.03, "transverse_sound_speed_km_per_s": 1.96, "mean_sound_speed_km_per_s": 2.21, "debye_temperature_K": 267, "minimum_lattice_thermal_conductivity_W_per_m_K": 0.73}, "measured": ["The measured bulk modulus is 67 ± 4 GPa, at room temperature, by x-ray diffraction under pressure, on a powder (Errandonea et al., arXiv:1010.2028, 2010).", "The measured elastic constants are C₁₁ = 109.2 GPa, C₁₂ = 68.3 GPa, C₁₃ = 52.8 GPa, C₃₃ = 91.7 GPa, C₄₄ = 26.7 GPa and C₆₆ = 33.7 GPa, on a single crystal (quoted by Mytsyk et al., Optical Materials, 2016).", "A bulk modulus that is fitted to volumes under pressure depends on how fast the fit lets it rise with pressure, and can be off by several per cent. At room temperature it also tends to lie below its value at 0 K.", "Crystals usually soften as they warm, so a modulus that is measured at room temperature tends to lie below the true one at 0 K.", "Measured: C12 68.3 GPa (single crystal).", "Measured: C13 53 GPa (ultrasound velocities).", "Measured: C13 50.7 GPa (experiment of Gabrielyan 1975).", "Measured: C13 52 GPa (single crystal).", "Measured: C33 95.2 GPa (single crystal, 293 K).", "Measured: C33 92 GPa (ultrasound velocities).", "Measured: C33 92 GPa (wulfenite, 298 K).", "Measured: C44 26.7 GPa (single crystal).", "Measured: C66 35.4 GPa (single crystal, 293 K).", "Measured: C66 33.7 GPa (single crystal).", "Measured: Debye temperature 190 K (scheelite, from elastic constants).", "Measured: Debye temperature 190 K (from elastic constants).", "Measured: Poisson's ratio 0.35.", "Measured: Poisson's ratio 0.342 (298 K, Hill average from single-crystal elastic constants, ultrasonic pulse).", "Measured: Poisson's ratio 0.348 (298 K, Hill average from single-crystal elastic constants, ultrasonic pulse).", "Measured: Young's modulus 66 GPa.", "Measured: bulk modulus 64 GPa (scheelite, single crystal, single-crystal x-ray diffraction up to 4 GPa).", "Measured: bulk modulus 64 GPa (scheelite type, 298 K, K' fixed at 4).", "Measured: density 6950 kg/m³ (scheelite, 298 K).", "Measured: density 6.92 g/cm³ (scheelite).", "Measured: density 6.95 g/cm³ (X-ray density).", "Measured: longitudinal speed of sound 3.75 km/s.", "Measured: longitudinal speed of sound 3630 m/s, or 3.63 km/s.", "Measured: longitudinal speed of sound 3.7 km/s (scheelite type, single crystal).", "Measured: shear modulus 24.5 GPa (wulfenite, single crystal, 298 K, isotropic average).", "Measured: shear modulus 25 GPa (wulfenite, single crystal, 298 K, isotropic average).", "Measured: transverse speed of sound 1.899 km/s (298 K, Hill average from single-crystal elastic constants, ultrasonic pulse).", "Measured: transverse speed of sound 1.876 km/s (298 K, Hill average from single-crystal elastic constants, ultrasonic pulse)."], "ground_state": {"method": "r²SCAN", "program": "dft", "energy_above_hull_meV_per_atom": 0, "magnetic_order": "none"}, "notes_on_the_results": {"notes": ["The remaining notes are on the crystal's structure and ground state.", "Learned potentials relaxed some other structures of this formula and put them higher, and DFT didn't calculate them, so one may still be lower."]}, "run_times": {"this_property": ["r²SCAN relaxation in a fixed cell for the elastic constants, 5 runs (12 atoms, 128 k-points): from 4 s (1 step) to 17 s (6 steps) on 16 vCPUs (Intel Xeon), summing to 63 s."]}}